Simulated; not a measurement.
{"title": "HF breaking the Si–N back bond (to *NH) of (*N)₂(*NH)SiCl, with NH₃ as the proton's relay, on β-Si₃N₄(0001) with 6.0 Cl and 6.0 NH per nm²", "sort": "cleavage of a back bond", "process": "chemical etching, by neutral molecules or atoms in a vacuum, with no ions, light or solvent", "equation": "(*N)₂(*NH)SiCl + HF(g) + NH₃(g) → (*N)₂SiClF + *NH₂ + NH₃(g)", "notation": "A star marks an atom that is bound to the rest of the solid, a dot a dangling bond, and (g) one molecule or atom in the gas.", "surface": "β-Si₃N₄(0001) with 6.0 Cl and 6.0 NH per nm².", "molecules": ["HF, hydrogen fluoride", "NH₃, ammonia"], "series": [{"series": "A molecule breaks one of a surface atom's bonds (the etchant: HF; the surface: β-Si₃N₄(0001) with 6.0 Cl and 6.0 NH per nm²; the site: 1; the bond: to *NH (a back bond); the atom's end groups: Cl; the atom's bonds to the solid: 3)", "what_changes": "the proton's relay", "here": "NH₃"}, {"series": "A molecule breaks one of a surface atom's bonds (the etchant: HF; the proton's relay: NH₃; the surface: β-Si₃N₄(0001) with 6.0 Cl and 6.0 NH per nm²; the site: 1; the atom's end groups: Cl; the atom's bonds to the solid: 3; the kind of bond: one to the solid)", "what_changes": "the bond", "here": "to *NH (a back bond)"}, {"series": "A molecule breaks one of a surface atom's bonds (the etchant: HF; the proton's relay: NH₃; the atom's end groups: Cl; the atom's bonds to the solid: 3; the kind of bond: one to the solid)", "what_changes": "the surface and its site, and where an atom has unlike bonds the one that breaks", "here": "β-Si₃N₄(0001) with 6.0 Cl and 6.0 NH per nm²; site 1; (*N)₂(*NH)SiCl; bond to *NH (a back bond)"}], "method": {"slab": "The slab was cut from the bulk crystal, with five atomic planes. Its lowest layers are held at the bulk's places, and their cut bonds are capped with H. Its top was annealed with the learned potential PET-MAD-S 1.6, and r²SCAN+rVV10 then chose among several forms. For this record DFT relaxed all but the 60 held atoms of the slab's 141 (Si₄₅N₆₀H₂₇Cl₉), in a periodic cell of 13.16 by 13.16 Å at 120° (1.50 nm²) that is 25 Å high. The cell's sides and the held atoms' places were set beforehand, with our DFT code, another plane-wave PAW code.", "dft": "Plane-wave PAW DFT in VASP 6.6.1, with a cutoff of 500 eV, the Γ point alone, Gaussian smearing of 0.01 eV and a dipole correction. Each gas is one molecule in a box, at the same cutoff. The PAW datasets are VASP's Cl_h, F_GW_new, H_GW, N_GW_new and Si, whose projectors are applied in real space on slabs. Structures were converged on r²SCAN+rVV10's own forces, to 0.03 eV/Å unless a doubt says otherwise, by our optimiser, in which a learned potential only chooses the next point. Each energy is then a single point from a fresh start, with its total moment held at a whole number. Where a closed shell on a slab had orbitals that polarise easily, or a narrow gap, a start with opposed moments was tried too, and a triplet if that won, if the gap was narrow or, in r²SCAN+rVV10, if one atom had filled and empty levels close together. A molecule with a small gap was tried at other total moments. Other methods began from r²SCAN+rVV10's moments, and on a slab kept an open shell's total. The lowest state is given, and that search can miss a lower one. The values in HSE06-D3(BJ), rev-vdW-DF2 and RPBE are such single points on r²SCAN+rVV10's structures, and not those methods' own minima or saddles. RPBE has no dispersion term, so can put a state that dispersion binds, as it does a large adsorbed molecule, far too high. Short launches in RPBE start each run, seed its spins, and print the charges of r²SCAN+rVV10's orbitals, which they then hold still. Their energies and forces, of which VASP can warn, aren't used. HSE06's exact exchange is on VASP's coarser grid (PRECFOCK = Fast), which by an estimate puts about 1% of such cases off by 0.02 to 0.05 eV, or over 10% of a small value.", "search": "Paths were searched with the potential PET-MAD (PET-MAD-S 1.6, learned from r²SCAN without spin), with D3(BJ) added. From 1 choice of reacting atoms it relaxed 153 poses with the bonds half made, tried to climb from 4 of them to saddles, and drove the bonds from 42 other starts, and found 2 paths, repeats included. 3 of the lowest paths were then tried in DFT. The record gives one that runs downhill from the gas if there is one, and otherwise the lowest, preferring those without side reactions. Each saddle has a negative curvature in DFT, and was followed down on both sides. A lower path, or another reaction altogether, may exist. Any barrier between the gas and the path's start wasn't searched for in DFT. Beside those counts, a second search from 22 new starts, with another learned potential, offered DFT one further path. The lowest product was also sought by a second search, from new starts. Adsorbed forms were then sought again, by 234 relaxations on PET-MAD, this time also keeping those in which a proton passes to a base. DFT relaxed 1 of the new forms, which gave the adsorbed complex.", "clusters": "A value “on a cluster” is the slab's in HSE06-D3(BJ), plus the named method's less HSE06-D3(BJ)'s on H17ClFN5Si4, which is cut from each structure around the reacting atoms, with H on its 11 cut bonds. A gas is its own cluster. Those runs are PySCF's, all-electron and scalar-relativistic (X2C), with density fitting and no counterpoise correction. The functionals are in x2c-TZVPPall with added diffuse functions, and the VV10 and rVV10 terms are evaluated on densities that were converged without them. CCSD(T) is on restricted Hartree–Fock orbitals in x2c-TZVPPall, with a frozen core, and without the empty natural orbitals that MP2 and HSE06 hardly fill. MP2 adds those orbitals and the step to x2c-QZVPPall with diffuse functions, without extrapolating. Whatever the cluster leaves out, such as most of a molecule's binding by dispersion, stays the hybrid's. As a test of the cut, the change from r²SCAN+rVV10 to HSE06-D3(BJ) in the barrier differs by 0.02 eV between cluster and slab, or 1% of that value. In six steps of deposition, ωB97M-V's values on a cluster lay a mean 0.07 eV (6%) from its values on the whole slab in our DFT code, mostly binding more, and 0.19 eV (25%) for one adsorption.", "zero_point_terms": "They are harmonic, from the vibrations of 13 atoms at and around the reacting bonds, with all the others held. DFT's are from central differences of 0.03 Å, which soften the turning of an X–H, so that a free H₂'s or HF's reads up to about 200i cm⁻¹. "}, "known_errors": ["Where 17 saddles from the same search were set against experiments, mostly for small molecules on silicon and metals, r²SCAN+rVV10's energy from the gas was off by 0.38 eV on average (70% of their mean size), and too low in 16. Against seven measured activation energies of eliminations from silanes, halodisilanes and germanes in the gas, r²SCAN+rVV10 with zero-point terms was off by 0.18 eV on average (8%), and missed our mark on the changes between like reactions (0.28 eV off, or about 100% of their mean size). On those molecules ωB97M-V (7%) and CCSD(T) (5%) met our marks. The highest step of one atom's removal didn't predict the measured activation energies of eight whole etches of Si and SiO₂, and missed our mark. Three of those, all by halogens or their atoms, had a stage for which no path to a stable product was found, and the other five were off by 0.8 eV on average (about 80%). These checks, and any counts of repeated searches, are from calculations in our DFT code, another code. The quickest 26 of 28 steps that were searched afresh in both codes had the same sort of outcome, though in one a search found only a part of the path. Their r²SCAN+rVV10 barriers and other energies differed by a mean 0.018 eV (under 2%), and by at most 0.05 eV but for two reaction energies (0.13 and 0.28 eV), whose searches probably found different products. The other 2 weren't compared.", "In a random 44 steps with a whole barrier, a harder search from another seed moved that by a mean 0.04 eV (3%), and lowered no highest saddle by over 0.05 eV, but in two it found only a barrier 0.3 or 0.5 eV (5 or 48%) higher. Of eight with a partial or stray path, it lowered one by 1.05 eV (75% of those barriers' mean). Of 11 with no barrier, it gave a saddle in one. ", "Energies are electronic ones, extrapolated to no smearing, with no zero-point, thermal or entropy terms and no spin–orbit coupling. They hold for this slab and coverage, and the slab's size wasn't varied for this case.", "A lower adsorbed form may still lie nearby. "], "doubts": ["Some of these results are doubtful; see the notes after them."], "reacting_bonds": {"mechanism_searched": "The reacting Si atom gains F, and the N atom from which it parts gains H. The proton goes by way of NH₃, which takes it and gives up one of its own.", "site_and_mechanism": "by a relay", "bonds_to_form": ["Si85–F142", "N144–H143", "N99–H145"], "bonds_to_break": ["F142–H143", "N144–H145", "Si85–N99"]}, "outcome": "Three saddles were found on the path. The step's largest rise is from intermediate 2 to the products apart. Its path passes a lower adduct in which the bond stays as a dative one (intermediate 3, 0.91 eV below the product in r²SCAN+rVV10 with the relay still bound, and perhaps far less without it), and like steps that are written as additions stop at that adduct.", "values": [{"quantity": "barrier, with further reactions", "definition": "The energy of saddle 3 less that of intermediate 2. It's the path's largest rise from a minimum to a later saddle. Each method takes its own largest such value, among the sound states that it calculated, so in RPBE it's from intermediate 2 to saddle 2. It isn't that of the equation as written, since other bonds have changed too (in intermediate 2, Si85–Cl133 parted).", "eV": {"r²SCAN+rVV10": 2.73, "CCSD(T) on a cluster": 2.63, "HSE06-D3(BJ)": 2.7, "rev-vdW-DF2": 2.54, "RPBE": 2.87, "ωB97M-V on a cluster": 2.58}}, {"quantity": "saddle's energy from the gas", "definition": "The energy of saddle 3 less that of the reactants apart. It's negative where the saddle lies below the gas's level. Each method takes its own largest such value, among the sound states that it calculated, so in RPBE it's from the reactants apart to saddle 2.", "eV": {"r²SCAN+rVV10": 1.08, "CCSD(T) on a cluster": 1.33, "HSE06-D3(BJ)": 1.28, "rev-vdW-DF2": 1.08, "RPBE": 2.0, "ωB97M-V on a cluster": 1.22}}, {"quantity": "reverse barrier, with further reactions", "definition": "The energy of saddle 1 less that of intermediate 2. It's the largest such rise on the way back from the path's end. It isn't that of the equation as written, since other bonds have changed too (in intermediate 2, Si85–Cl133 parted).", "eV": {"r²SCAN+rVV10": 1.56, "CCSD(T) on a cluster": 1.56, "HSE06-D3(BJ)": 1.56, "rev-vdW-DF2": 1.4, "RPBE": 1.79, "ωB97M-V on a cluster": 1.49}}, {"quantity": "largest rise, with further reactions", "definition": "Each method's own largest rise from one state to a later one, between the reactants and the products, among the states that it calculated. In r²SCAN+rVV10 it's from intermediate 2 to the products apart. It isn't that of the equation as written, since other bonds have changed too (in intermediate 2, Si85–Cl133 parted).", "eV": {"r²SCAN+rVV10": 2.95, "CCSD(T) on a cluster": 2.8, "HSE06-D3(BJ)": 2.86, "rev-vdW-DF2": 2.7, "RPBE": 2.87, "ωB97M-V on a cluster": 2.79}}, {"quantity": "adsorption energy", "definition": "The energy of the adsorbed complex less that of the reactants apart. It's negative where the gas binds, before it reacts. Only places near the reacting sites were searched.", "eV": {"r²SCAN+rVV10": -1.05, "CCSD(T) on a cluster": -0.72, "HSE06-D3(BJ)": -0.87, "rev-vdW-DF2": -0.93, "RPBE": -0.19, "ωB97M-V on a cluster": -0.78}}, {"quantity": "reaction energy", "definition": "The energy of the products apart less that of the reactants apart. It's negative where the step releases energy. The surface after was relaxed from this path's end, and may not be in its lowest form.", "eV": {"r²SCAN+rVV10": 1.29, "CCSD(T) on a cluster": 1.51, "HSE06-D3(BJ)": 1.43, "rev-vdW-DF2": 1.25, "RPBE": 1.77, "ωB97M-V on a cluster": 1.43}}, {"quantity": "reaction energy before anything leaves", "definition": "The energy of the path's end less that of the reactants apart.", "eV": {"r²SCAN+rVV10": 1.07, "CCSD(T) on a cluster": 1.32, "HSE06-D3(BJ)": 1.25, "rev-vdW-DF2": 1.05, "RPBE": 1.9, "ωB97M-V on a cluster": 1.22}}, {"quantity": "desorption energy of what leaves", "definition": "The energy of the products apart less that of the path's end. It includes the surface's relaxation afterwards, and no barrier to it was searched for.", "eV": {"r²SCAN+rVV10": 0.23, "CCSD(T) on a cluster": 0.19, "HSE06-D3(BJ)": 0.19, "rev-vdW-DF2": 0.2, "RPBE": -0.13, "ωB97M-V on a cluster": 0.21}}], "notes": ["Where two minima follow each other on the path, the saddle between them wasn't located. They can differ in conformation or in bonding.", "A separate search over sites and conformers found no product of this equation alone that lies more than 0.05 eV below this path's.", "No rate is given, since the barrier or the vibrations that were calculated don't support one."], "states": {"about": "All of these are r²SCAN+rVV10's, unless a key names another method. An atom's number is its place in the cell, and a bonded neighbour is any atom within about 1.3 times the sum of the covalent radii, which at a saddle can be a mere contact. Energies count from the surface before the step, with any arriving gas far away. An imaginary wavenumber is from DFT's curvature along a direction that the optimiser's model gave, so its size is roughly a lower limit. Stiff vibrations are the harmonic ones above 1300 cm⁻¹, of the atoms around the reacting bonds alone. A slab's gap and edges are those of the whole thin slab at its k-points, surface states and underside included, so they aren't the material's own. Where a molecule has no bound empty level, its LUMO is a state of its box. The dipole is the whole cell's, and is positive where its positive end is on top. Bader's charges are from VASP's smooth valence density, in basins that critic2 found, and in tests lay up to 0.23 e from those of our DFT code (about 6% of Si's, and 10% of H's). ", "in_order": [{"state": "the surface before the step", "is": "a minimum", "lengths_Å": {"Si85–N99": 1.69}, "stiff_vibrations_per_cm": [3522], "bonded_neighbours_Å": {"Si85": "N99 1.69, N94 1.71, N79 1.73, Cl133 2.07", "N99": "H132 1.01, Si85 1.69, Si72 1.70"}, "bader_charges_e": {"Si85": 3.06, "N99": -2.02}, "gap_eV": {"r²SCAN+rVV10": 4.57, "HSE06-D3(BJ)": 4.97}, "band_edges_from_the_vacuum_eV": {"r²SCAN+rVV10": {"highest_filled": -6.42, "lowest_empty": -1.85}, "HSE06-D3(BJ)": {"highest_filled": -7.06, "lowest_empty": -2.09}}, "dipole_e_Å": -1.08, "angles_deg": {"Si85–N99–Si72": 129}}, {"state": "the first arriving gas", "is": "a molecule of HF", "lengths_Å": {"F142–H143": 0.92}, "stiff_vibrations_per_cm": [4055], "bonded_neighbours_Å": {"F142": "H143 0.92", "H143": "F142 0.92"}, "bader_charges_e": {"F142": -0.77, "H143": 0.77}, "homo_lumo_gap_eV": {"r²SCAN+rVV10": 9.72, "HSE06-D3(BJ)": 10.73}}, {"state": "the second arriving gas", "is": "a molecule of NH₃", "lengths_Å": {"N144–H145": 1.01}, "stiff_vibrations_per_cm": [1663, 1665, 3449, 3570, 3574], "bonded_neighbours_Å": {"N144": "H146 1.01, H145 1.01, H147 1.01", "H145": "N144 1.01"}, "bader_charges_e": {"N144": -1.23, "H145": 0.41}, "homo_lumo_gap_eV": {"r²SCAN+rVV10": 6.21, "HSE06-D3(BJ)": 6.75}}, {"state": "the adsorbed complex", "is": "a minimum off the path, the lowest that was found with the gas whole, which may lie at another site", "energy_eV": -1.05, "lengths_Å": {"N144–H143": 1.45, "F142–H143": 1.03, "N144–H145": 1.01, "F142–H132": 2.04, "F142–H126": 2.08}, "stiff_vibrations_per_cm": [1648, 1650, 2072, 3430, 3434, 3544, 3570], "bonded_neighbours_Å": {"H126": "N102 1.02", "H132": "N99 1.02", "F142": "H143 1.03", "H143": "F142 1.03", "N144": "H147 1.01, H145 1.01, H146 1.02", "H145": "N144 1.01"}, "bader_charges_e": {"H126": 0.5, "H132": 0.5, "F142": -0.81, "H143": 0.7, "N144": -1.24, "H145": 0.45, "sum over the atoms from the gas": 0.01}, "gap_eV": {"r²SCAN+rVV10": 4.6, "HSE06-D3(BJ)": 4.97}, "dipole_e_Å": -0.44}, {"state": "the path's start", "is": "a minimum", "energy_eV": -0.93, "lengths_Å": {"Si85–F142": 4.27, "N144–H143": 1.58, "N99–H145": 5.5, "F142–H143": 0.98, "N144–H145": 1.01, "Si85–N99": 1.69}, "stiff_vibrations_per_cm": [1650, 1656, 2814, 3440, 3484, 3554, 3570], "bonded_neighbours_Å": {"Si85": "N99 1.69, N94 1.71, N79 1.73, Cl133 2.07", "N99": "H132 1.02, Si85 1.69, Si72 1.70", "F142": "H143 0.98", "H143": "F142 0.98", "N144": "H147 1.01, H145 1.01, H146 1.02", "H145": "N144 1.01"}, "bader_charges_e": {"Si85": 3.06, "N99": -2.03, "F142": -0.82, "H143": 0.73, "N144": -1.26, "H145": 0.43, "sum over the atoms from the gas": -0.01}, "gap_eV": {"r²SCAN+rVV10": 4.59, "HSE06-D3(BJ)": 4.99}, "dipole_e_Å": -0.86}, {"state": "saddle 1", "is": "a saddle", "energy_eV": -0.09, "lengths_Å": {"Si85–F142": 2.02, "N144–H143": 1.14, "N99–H145": 4.45, "F142–H143": 1.31, "N144–H145": 1.02, "Si85–N99": 1.71}, "angles_deg": {"H143–F142–Si85": 117, "N99–Si85–F142": 79, "F142–H143–N144": 178, "H145–N144–H143": 111, "N144–H145–N99": 58, "Si85–N99–H145": 82}, "bonded_neighbours_Å": {"Si85": "N99 1.71, N94 1.72, N79 1.83, F142 2.02, Cl133 2.20", "N99": "H132 1.01, Si72 1.69, Si85 1.71", "F142": "Si85 2.02", "H143": "N144 1.14", "N144": "H145 1.02, H147 1.02, H146 1.02, H143 1.14", "H145": "N144 1.02"}, "bader_charges_e": {"Si85": 3.05, "N99": -2.0, "F142": -0.82, "H143": 0.63, "N144": -1.29, "H145": 0.49}, "gap_eV": {"r²SCAN+rVV10": 4.57, "HSE06-D3(BJ)": 4.98}, "dipole_e_Å": -0.24}, {"state": "intermediate 1", "is": "a minimum", "energy_eV": -0.11, "lengths_Å": {"Si85–F142": 1.84, "N144–H143": 1.08, "N99–H145": 4.44, "F142–H143": 1.44, "N144–H145": 1.02, "Si85–N99": 1.72}}, {"state": "intermediate 2", "is": "a minimum", "energy_eV": -1.65, "lengths_Å": {"Si85–F142": 1.59, "N144–H143": 1.02, "N99–H145": 4.36, "F142–H143": 2.46, "N144–H145": 1.02, "Si85–N99": 1.68}, "bonded_neighbours_Å": {"Si85": "F142 1.59, N99 1.68, N79 1.71, N94 1.71", "N99": "H132 1.01, Si85 1.68, Si72 1.70", "F142": "Si85 1.59", "H143": "N144 1.02", "N144": "H146 1.02, H143 1.02, H145 1.02, H147 1.18", "H145": "N144 1.02"}, "bader_charges_e": {"Si85": 3.15, "N99": -2.02, "F142": -0.86, "H143": 0.5, "N144": -1.29, "H145": 0.52}, "gap_eV": {"r²SCAN+rVV10": 4.59, "HSE06-D3(BJ)": 4.96}, "dipole_e_Å": -0.77, "other_bonds_since_the_reactants": "Cl133–H147 formed, and Si85–Cl133 parted"}, {"state": "saddle 2", "is": "a saddle", "energy_eV": 0.77, "lengths_Å": {"Si85–F142": 1.71, "N144–H143": 1.02, "N99–H145": 1.26, "F142–H143": 2.6, "N144–H145": 1.4, "Si85–N99": 1.84}, "angles_deg": {"H143–F142–Si85": 92, "N99–Si85–F142": 81, "F142–H143–N144": 108, "H145–N144–H143": 108, "N144–H145–N99": 154, "Si85–N99–H145": 96}, "imaginary_wavenumber_per_cm": 1066, "stiff_vibrations_per_cm": [1530, 1606, 1640, 1756, 3328, 3428, 3542, 3562], "bonded_neighbours_Å": {"Si85": "F142 1.71, N79 1.76, N94 1.81, N99 1.84, Cl133 2.26", "N99": "H132 1.03, H145 1.26, Si72 1.77, Si85 1.84", "F142": "Si85 1.71", "H143": "N144 1.02", "N144": "H146 1.01, H147 1.02, H143 1.02", "H145": "N99 1.26"}, "bader_charges_e": {"Si85": 3.08, "N99": -1.89, "F142": -0.87, "H143": 0.48, "N144": -1.26, "H145": 0.52}, "gap_eV": {"r²SCAN+rVV10": 4.56, "HSE06-D3(BJ)": 4.97}, "dipole_e_Å": -0.74}, {"state": "intermediate 3", "is": "a minimum", "energy_eV": 0.16, "lengths_Å": {"Si85–F142": 1.68, "N144–H143": 1.02, "N99–H145": 1.02, "F142–H143": 2.86, "N144–H145": 2.99, "Si85–N99": 1.88}}, {"state": "saddle 3", "is": "a saddle", "energy_eV": 1.08, "lengths_Å": {"Si85–F142": 1.62, "N144–H143": 1.02, "N99–H145": 1.01, "F142–H143": 2.71, "N144–H145": 3.44, "Si85–N99": 2.96}, "angles_deg": {"H143–F142–Si85": 112, "N99–Si85–F142": 56, "F142–H143–N144": 94, "H145–N144–H143": 118, "N144–H145–N99": 79, "Si85–N99–H145": 151}, "stiff_vibrations_per_cm": [1585, 1651, 1653, 3437, 3502, 3553, 3560, 3565], "bonded_neighbours_Å": {"Si85": "F142 1.62, N94 1.72, N79 1.75, N100 2.36, Cl133 2.16", "N99": "H132 1.01, H145 1.01, Si72 1.74", "F142": "Si85 1.62", "H143": "N144 1.02", "N144": "H146 1.02, H147 1.02, H143 1.02", "H145": "N99 1.01"}, "bader_charges_e": {"Si85": 3.05, "N99": -1.68, "F142": -0.86, "H143": 0.43, "N144": -1.24, "H145": 0.43}, "gap_eV": {"r²SCAN+rVV10": 4.58, "HSE06-D3(BJ)": 4.98}, "dipole_e_Å": -0.91, "other_bonds_since_the_reactants": "Si85–N100 formed"}, {"state": "the path's end", "is": "a minimum", "energy_eV": 1.07, "lengths_Å": {"Si85–F142": 1.63, "N144–H143": 1.02, "N99–H145": 1.01, "F142–H143": 2.73, "N144–H145": 3.42, "Si85–N99": 3.05}, "stiff_vibrations_per_cm": [1572, 1651, 1653, 3435, 3496, 3548, 3558, 3563], "bonded_neighbours_Å": {"Si85": "F142 1.63, N94 1.73, N79 1.78, N100 2.13, Cl133 2.20", "N99": "H132 1.01, H145 1.01, Si72 1.74", "F142": "Si85 1.63", "H143": "N144 1.02", "N144": "H146 1.02, H147 1.02, H143 1.02", "H145": "N99 1.01"}, "bader_charges_e": {"Si85": 3.06, "N99": -1.7, "F142": -0.86, "H143": 0.43, "N144": -1.24, "H145": 0.44}, "gap_eV": {"r²SCAN+rVV10": 4.58, "HSE06-D3(BJ)": 4.97}, "dipole_e_Å": -0.97, "other_bonds_since_the_reactants": "Si85–N100 formed"}, {"state": "the surface after the step", "is": "a minimum", "lengths_Å": {"Si85–F142": 1.64, "N99–H145": 1.01, "Si85–N99": 3.06}, "stiff_vibrations_per_cm": [1577, 3499, 3562], "bonded_neighbours_Å": {"Si85": "F142 1.64, N94 1.73, N79 1.78, N100 2.11, Cl133 2.20", "N99": "H132 1.01, H145 1.01, Si72 1.72", "F142": "Si85 1.64", "H145": "N99 1.01"}, "bader_charges_e": {"Si85": 3.06, "N99": -1.71, "F142": -0.86, "H145": 0.44}, "gap_eV": {"r²SCAN+rVV10": 4.58, "HSE06-D3(BJ)": 4.97}, "band_edges_from_the_vacuum_eV": {"r²SCAN+rVV10": {"highest_filled": -6.56, "lowest_empty": -1.98}, "HSE06-D3(BJ)": {"highest_filled": -7.2, "lowest_empty": -2.23}}, "dipole_e_Å": -1.19, "other_bonds_since_the_reactants": "Si85–N100 formed"}, {"state": "the leaving gas", "is": "a molecule of NH₃", "lengths_Å": {"N144–H143": 1.01}, "stiff_vibrations_per_cm": [1661, 1663, 3446, 3568, 3569], "bonded_neighbours_Å": {"H143": "N144 1.01", "N144": "H146 1.01, H143 1.01, H147 1.01"}, "bader_charges_e": {"H143": 0.41, "N144": -1.21}, "homo_lumo_gap_eV": {"r²SCAN+rVV10": 6.21, "HSE06-D3(BJ)": 6.75}}]}, "structures": {"about": "Positions in Å of the reacting groups and the atoms that hold them, with the vacuum along +z. The minima and saddles are r²SCAN+rVV10's. The slab is periodic in its plane, so two bonded atoms may be printed a cell apart.", "the path's start": "Si72 -1.16 2.41 11.57; N79 1.98 1.39 11.55; Si85 1.54 2.23 12.99; N94 2.19 3.80 13.06; N99 -0.14 2.39 12.94; N100 4.58 2.48 12.92; H132 -0.59 2.67 13.81; Cl133 2.09 1.35 14.78; F142 -0.56 2.83 16.66; H143 -0.34 1.90 16.92; N144 -0.04 0.40 17.29; H145 -0.79 0.00 17.85; H146 0.02 -0.14 16.43; H147 0.83 0.27 17.79", "saddle 1": "Si72 -1.15 2.39 11.54; N79 1.97 1.41 11.63; Si85 1.52 2.21 13.22; N94 2.20 3.79 13.13; N99 -0.16 2.33 12.91; N100 4.71 2.58 12.89; H132 -0.64 2.68 13.73; Cl133 2.83 1.08 14.58; F142 0.80 2.54 15.08; H143 0.58 1.48 15.82; N144 0.42 0.53 16.44; H145 -0.42 0.60 17.01; H146 0.32 -0.26 15.81; H147 1.23 0.37 17.03", "saddle 2": "Si72 -1.19 2.49 11.56; N79 1.95 1.34 11.60; Si85 1.49 1.99 13.17; N94 2.09 3.69 13.10; N99 -0.27 2.49 13.06; N100 4.63 2.52 12.88; H132 -0.63 1.59 13.41; Cl133 2.75 1.62 15.01; F142 0.78 0.58 13.81; H143 -0.10 1.86 15.89; N144 -0.19 2.84 15.63; H145 -0.37 2.92 14.25; H146 -0.97 3.25 16.13; H147 0.67 3.32 15.90", "saddle 3": "Si72 -1.23 2.50 11.58; N79 2.10 1.35 11.56; Si85 2.17 1.95 13.21; N94 2.17 3.67 13.18; N99 -0.59 3.01 13.12; N100 4.45 2.46 12.86; H132 -0.28 2.40 13.86; Cl133 3.15 1.16 14.97; F142 0.87 1.15 13.74; H143 0.51 1.45 16.41; N144 0.31 2.44 16.34; H145 -1.34 3.54 13.54; H146 -0.31 2.67 17.11; H147 1.19 2.92 16.52", "the path's end": "Si72 -1.22 2.50 11.58; N79 2.11 1.35 11.55; Si85 2.31 1.96 13.21; N94 2.19 3.68 13.19; N99 -0.55 2.99 13.10; N100 4.35 2.42 12.86; H132 -0.18 2.35 13.79; Cl133 3.23 1.15 15.05; F142 0.99 1.18 13.78; H143 0.53 1.45 16.46; N144 0.31 2.44 16.40; H145 -1.31 3.46 13.58; H146 -0.25 2.67 17.21; H147 1.20 2.93 16.51"}, "notes_on_the_results": {"doubts": ["The crystal's own narrow channels run straight through the slab, to its held back. Its lowest empty level lies at its back.", "By intermediate 2, Si85–Cl133 parted too. The equation doesn't show that, and the energies include it.", "At saddle 3 none of the step's own bonds is clearly forming or breaking: each is either well beyond a bond's length or little changed by the unstable mode, in which N100 moves most. So it's either a very loose saddle or that of another motion on the way, such as a group's turning. Values that rest on it are this path's, and a better path may lie lower."]}, "run_times": ["search for the lowest product with the learned potential PET-MAD and D3(BJ), 2 runs (143 to 147 atoms): 551 to 618 s each on 16 vCPUs (AMD EPYC).", "search for the step's paths with the learned potential PET-MAD and D3(BJ) (147 atoms): 16,329 s on 16 vCPUs (AMD EPYC).", "starts for a second search with the learned potential PET-MAD and D3(BJ) (147 atoms): 614 s on 8 vCPUs (AMD EPYC).", "searches for saddles and their ends with a learned potential, and not DFT (147 atoms): 349 s on one shared H100.", "single points on a second search's paths with the learned potential PET-MAD and D3(BJ) (147 atoms): 135 s on 4 vCPUs (Intel Xeon).", "first guesses at the step's saddles with the learned potential PET-MAD and D3(BJ) (143 atoms): 407 s on 16 vCPUs (Intel Xeon).", "relaxations with a learned potential, and not DFT (143 atoms): 44 s on one shared H100.", "checks of the proposed structures with the learned potential PET-MAD and D3(BJ) (143 atoms): 19 s on 8 vCPUs (Intel Xeon).", "search for adsorbed complexes with the learned potential PET-MAD and D3(BJ), 2 runs (147 atoms): 699 to 827 s each on 16 vCPUs (AMD EPYC, Intel Xeon).", "single points of a molecule or a capped cluster in HSE06-D3(BJ), ωB97M-V, r²SCAN+rVV10, in a triple-zeta basis, in PySCF, 5 runs (2 to 24 atoms): 10 to 291 s each on 8 vCPUs (AMD EPYC, Intel Xeon).", "CCSD(T) of a molecule or a capped cluster in a triple-zeta basis, with MP2 in a quadruple-zeta one, in PySCF, 2 runs (22 to 24 atoms): 701 to 2,138 s each on 16 vCPUs (AMD EPYC, Intel Xeon).", "CCSD(T) of a molecule or a capped cluster in a triple-zeta basis, with MP2 in a quadruple-zeta one, in PySCF, 3 runs (2 to 4 atoms): 8 to 10 s each on 8 vCPUs (AMD EPYC).", "single points of a molecule or a capped cluster in HSE06-D3(BJ), ωB97M-V, r²SCAN+rVV10, in a triple-zeta basis, in PySCF, 7 runs (28 atoms): 173 to 296 s each on 16 vCPUs (AMD EPYC, Intel Xeon).", "CCSD(T) of a molecule or a capped cluster in a triple-zeta basis, with MP2 in a quadruple-zeta one, in PySCF, in which at least one calculation stopped for want of memory, 7 runs (28 atoms): 71 to 142 s each on 16 vCPUs (AMD EPYC, Intel Xeon).", "CCSD(T) of a molecule or a capped cluster in a triple-zeta basis, with MP2 in a quadruple-zeta one, in PySCF, 7 runs (28 atoms): 1,729 to 2,941 s each on 32 vCPUs (AMD EPYC, Intel Xeon)."]}